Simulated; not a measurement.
{"formula": "Sc2Zr3Al3", "space_group": "Pm", "property": "magnetic ground state among collinear orders", "method": {"name": "r²SCAN", "program": "dft", "known_error": "On metals with no moment on V to Ni or in an f shell in our tests, it told rightly whether a magnet has a net moment or is an antiferromagnet in 4 of 7, gave moments to 7 of 18 that have no magnetic order, and made weak magnets' moments several times too large. Its competing phases and elements may have used any of our builds. Put on one zero, their energies agreed within 0.13 meV per atom in nine of ten, but about one magnetic run in fifty ended in another state."}, "notes": ["The moments are spins alone, and a site's is that within a sphere whose radius is about 0.4 of its atom's shortest bond.", "A label such as Sc1 counts that element's sites, in the structure's order.", "r²SCAN can give a metal moments that are too large, or that the real one lacks, and can choose the wrong order."], "caution": "Some of these results are doubtful; see the notes after them.", "structure": {"cell": {"a": 5.946, "b": 4.886, "c": 6.021, "beta": 110.35}, "sites": [["Sc", "1a", 0, 0, 0], ["Sc", "1b", 0.2492, 0.5, 0.7594], ["Zr", "1a", 0.4792, 0, 0.4928], ["Zr", "1a", 0.9619, 0, 0.4821], ["Zr", "1b", 0.6924, 0.5, 0.2438], ["Al", "1a", 0.5002, 0, -0.0017], ["Al", "1b", 0.1863, 0.5, 0.2591], ["Al", "1b", 0.7559, 0.5, 0.747]], "relaxed_in": "r²SCAN", "starting_structure": "a calculated one from the Open Quantum Materials Database"}, "values": {"magnetic_order": "antiferromagnetic", "kind_of_order_is_decided_in_this_method": true, "net_moment_μB_per_formula_unit": 0.0, "site_moments_μB": {"Sc1": [0.09, -0.09], "Sc2": [0.13, -0.13], "Zr1": [0.03, -0.03], "Zr2": [0.63, -0.63], "Zr3": [0.13, -0.13]}, "list_of_orders": [{"order": "the ground state's order (spins opposed in none of the Zr2–Zr2 pairs at 4.87 Å, all at 5.95 Å and none at 6.02 Å)", "energy_meV_per_magnetic_atom": -6.5}, {"order": "spins opposed in none of the Zr2–Zr2 pairs at 4.87 Å, all at 5.95 Å and half at 6.02 Å", "energy_meV_per_magnetic_atom": -5.7}, {"order": "spins opposed in none of the Zr2–Zr2 pairs at 4.87 Å, none at 5.95 Å and all at 6.02 Å", "energy_meV_per_magnetic_atom": -5.2}, {"order": "spins opposed in none of the Zr2–Zr2 pairs at 4.87 Å, all at 5.95 Å and all at 6.02 Å", "energy_meV_per_magnetic_atom": -4.5}, {"order": "parallel spins", "energy_meV_per_magnetic_atom": 0}, {"order": "spins opposed in all of the Zr2–Zr2 pairs at 4.87 Å, all at 5.95 Å and none at 6.02 Å (0.4 μB on Zr)", "energy_meV_per_magnetic_atom": 39}]}, "ground_state": {"method": "r²SCAN", "program": "dft", "energy_above_hull_meV_per_atom": 98}, "notes_on_the_results": {"notes": ["By their coarse meshes of k-points, the list's energies can be several meV off.", "Spins are parallel out to 4.89 Å, and opposed in all of the Zr2–Zr2 pairs at 5.95 Å and in none at 6.02 Å. The spins form alternating (100) layers, 5.6 Å apart.", "This is the lowest state found from 13 collinear starts. The list's distances and energies, per magnetic atom, are from rougher runs with fewer k-points, on the structure relaxed from parallel spins. With the two compared states relaxed and with the full k-points, this state lies 11.0 meV per magnetic atom below parallel spins. The list leaves out further states, from −1.9 up. The atoms that count as magnetic here are 1/3 of the Zr."]}}